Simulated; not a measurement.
{"formula": "BiGaCrO6", "space_group": "P4_2nm", "property": "refractive index and optical absorption", "method": {"name": "r²SCAN by independent particles, moved to HSE06's gap, without excitons, local fields, phonons or spin–orbit coupling", "program": "dft", "known_error": "We have no test on magnets, and in our tests on 54 other crystals with direct gaps over 1.2 eV, it missed the refractive index measured below the gap by 3% on average."}, "notes": ["The onsets share the error of HSE06's gap. In our tests on 44 magnetic insulators of 3d metals, HSE06 missed the measured gap, mostly an edge of absorption, by 0.7 eV on average, and was usually too wide.", "The remaining notes are on the crystal's structure and ground state.", "r²SCAN can choose the wrong magnetic order, or give one to a crystal that really has none."], "caution": "Some of these results are doubtful; see the notes after them.", "structure": {"cell": {"a": 4.605, "c": 9.289}, "sites": [["Bi", "2a", 0, 0, 0], ["Ga", "2a", 0, 0, 0.3336], ["Cr", "2a", 0, 0, 0.668], ["O", "4c", 0.1806, 0.1806, 0.5037], ["O", "4c", 0.1982, 0.1982, 0.8202], ["O", "4c", 0.209, 0.209, 0.1752]], "relaxed_in": "r²SCAN", "starting_structure": "a calculated one from the Alexandria database"}, "values": {"refractive_index_at_long_wavelengths": 2.43, "electronic_permittivity": 5.89, "refractive_index_at_589_nm": 2.63, "refractive_index_at_589_nm_by_polarisation": {"across c": 2.59, "along c": 2.7}, "birefringence_at_long_wavelengths": 0.094, "birefringence_at_589_nm": 0.111, "abbe_number": null, "onset_of_direct_absorption_at_1_per_μm_eV": 2.47, "onset_above_band_gap_eV": 0.18, "onset_of_direct_absorption_at_10_per_μm_eV": 2.5, "direct_absorption_at_589_nm_per_μm": 0, "efficiency_of_an_ideal_solar_cell_0.5_μm_thick_by_direct_absorption_percent": 9.9}, "ground_state": {"method": "r²SCAN", "program": "dft", "energy_above_hull_meV_per_atom": 157, "magnetic_order": "antiferromagnetic"}, "notes_on_the_results": {"notes": ["Every transition is moved up by 1.73 eV, which makes the least direct gap 2.47 eV, as in HSE06. The band gap in HSE06 is 2.29 eV, and without phonons nothing is absorbed between the two.", "The transition across r²SCAN's least direct gap is weak: its Kane energy 2|p|²/m is 0.02 eV, as a mean over polarisations (0.00 across c and 0.05 along c). Several states lie at each end, and the Kane energy is summed over those at one end. The first transition at that point whose mean Kane energy is 1 eV or more lies 2.95 eV higher. But absorption is strong just above that gap, so the transition across the least direct gap doesn't describe the edge.", "Up to 9 eV, the mean ε₂, smoothed by 0.1 eV, has peaks of 1.3 at 2.6 eV, 4.8 at 3.7 eV, 6.1 at 5.3 eV and 5.5 at 6.3 eV.", "The mean index rises by 0.0930 from 656 to 486 nm, for an Abbe number of 17.5, which doesn't count, since the crystal absorbs at or near those wavelengths.", "Sunlight (AM1.5G) offers 9.2 mA/cm² above the band gap of 2.29 eV, of which a film 500 nm thick on a mirror, with no reflection at its front, absorbs 5.4 by direct transitions. With only the radiative loss of a perfect absorber with that gap, a film's efficiency would be 9.9%. That is as uncertain as the absorption near the edge.", "The shift exceeds the gap that it corrects, so the strength of the absorption near the edge is uncertain. Where that absorption is strong, the index is uncertain too, even at long wavelengths. In a magnet one shift for all transitions is crude, and those within an ion's own shell, which colour many such crystals, are missing. If p, d or f levels of Bi form a band edge, spin–orbit coupling mixes them, which can brighten a weak or forbidden transition, though not one that parity forbids.", "The remaining notes are on the crystal's structure and ground state.", "The ground state's band edges weren't searched for again with spin–orbit coupling, so its gap with that may be too wide.", "Without a U, the gap in r²SCAN of a compound with moments on an open d shell can be several times too narrow."]}, "run_times": {"this_property": ["HSE06 single point with band energies (36 atoms, 32 k-points, bands at 3 k-points, spin-polarised): 1.9 min on 32 vCPUs (AMD EPYC).", "r²SCAN single point with independent-particle optics (36 atoms, 100 k-points, 50-point k-mesh for the optics, 269 bands, k·p interpolation between the k-points, spin-polarised): 1.8 min on 16 vCPUs (AMD EPYC).", "r²SCAN single point with independent-particle optics (36 atoms, 100 k-points, 1 k-point for the optics, 64 empty bands, spin-polarised): 91 s on 16 vCPUs (AMD EPYC).", "Together these used 1.9 vCPU-hours."]}}